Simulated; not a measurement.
{"material": "amorphous SiO₂/largely crystalline HfO₂ with an oxide layer of Sm", "family": "dipole layers between amorphous silica and largely crystalline hafnia", "design": {"dopant": "Sm", "codopant": null, "share": 50}, "added_cations_1e14_per_cm2": {"Sm": 7.26}, "method": "Learned potentials made this structure. NEP89 quenched the two films, and PET-MAD relaxed them, and then, with every mass set to 25 u, melted the middle of the stack at 5000 K, held it at 3200 K for 4.5 ps, cooled it to 1400 K in 9 ps and then to 100 K, and relaxed it. r²SCAN in our DFT code at 500 eV (PAW, Γ point, dipole correction) then relaxed it for up to 12 steps, towards 0.12 eV/Å. Atoms tagged 0 stayed where the potentials put them, and those tagged 2 moved as one body. The undoped stacks' and crystalline oxides' values were calculated beforehand in our DFT code, with the same PAW files. A threshold shift is the vacuum step of a blank, which is the same stack with a layer of HfO₂, less this stack's. The learned potential is poor for open 4f shells, so it melted Y in place of Sm, and only the DFT relaxation tells the two apart. There Sm is trivalent, with its 4f electrons held in the core, so their levels are left out of the gap.", "check_against_measurements": "This method missed its check: for six elements, differences between mean shifts were 0.32 V off, where 0.25 was allowed and predicting no change gives 0.44. That supports a large change's direction, and not its size. The other quantities are unchecked. No measured shift was compared for Sm.", "limits": "There is no silicon channel, gate metal or fixed charge, and the layer was put at the interface by hand. The potentials have no explicit long-range electrostatics. PET-MAD's energies favour large dipoles more than r²SCAN's do, so it probably exaggerates differences between layers. The slab's free faces can set its gap. The melt's height is fixed by an assumed volume for each oxide, which the added thickness mostly repeats.", "note": "This is one small glass. Its step scatters from glass to glass by 0.6 to 1.2 V, depending on the layer, so only the mean of many is a prediction. A state's shares are as our DFT code divides it among the atoms, and another division would give other shares.", "caution": "Some of these results are doubtful; see the notes after them.", "zero_of_the_shifts": "The blank only adds HfO₂ to HfO₂, which should shift nothing, yet its vacuum step lies 0.26 ± 0.05 V from that of the stack with no layer, for an unknown cause. So the zero of these shifts is unsure by about that much, and those from the blank were mostly more negative than the measured ones.", "threshold_shift_of_all_cells_V": {"mean": -0.612, "standard_error": 0.08, "cells": 127, "mean_from_the_stack_with_no_layer": -0.344}, "r2SCAN": {"vacuum_step_hafnia_less_silica_eV": 0.179, "slab_gap_eV": 3.424, "highest_filled_state_shares": {"O": 0.96, "Si": 0.0, "Hf": 0.04, "Sm": 0.0}, "lowest_empty_state_shares": {"O": 0.56, "Si": 0.03, "Hf": 0.04, "Sm": 0.37}, "threshold_shift_V": -0.975, "largest_force_left_eV_per_angstrom": 0.078, "dopants": {"Sm": {"effective_coordination_number": 5.56, "oxygen_bond_angstrom": 2.333, "share_of_its_oxygens_on_Si": 0.38, "share_of_its_oxygens_on_Hf": 0.56}}, "Si_O_Si_bridges": 44, "oxygens_on_one_Si": 8, "O_O_bonds": 0}, "structure_from_the_learned_potentials": {"cell_angstrom": [10.5, 10.5, 29.0], "elements": "O Si O O Si O O O Si O O O Si Si O O Si O O Si Si Si O O O O O O O Si Si O O Si O Si Si O Si O O O O O O O Si O O Si O Si O Si O Si O O O Si O O O Si O O Si Si O O O O O O Hf O O Hf O Hf O Hf O O Hf O O O O O O Hf O O Hf Hf O O Hf O Hf O O O O O O Hf Hf Hf O Hf O Hf Hf O Hf O O O O Hf O O O Hf Hf O O Hf O O O Hf O O Hf O O O Hf O O O O O O O Sm Sm Sm O O Sm O O Sm Sm O O O Sm O Sm", "tags": "11101001111001111000000001101101110011010000100011111010011010010000101122212222121121212211212111112211211111222112112211221221122212111222122111111111111111111111", "positions_angstrom": [[1.658, 7.232, 10.286], [0.523, 10.172, 10.689], [5.971, 6.177, 9.006], [5.727, 4.44, 7.179], [2.803, 8.272, 10.76], [9.86, 3.636, 5.779], [4.069, 10.345, 7.518], [7.576, 8.045, 10.33], [2.499, 4.272, 12.948], [6.93, 3.874, 9.586], [6.409, 7.423, 12.695], [3.89, 1.062, 5.175], [5.192, 7.603, 5.963], [6.035, 0.91, 10.813], [0.635, 5.001, 10.052], [3.21, 5.701, 8.946], [1.606, 6.026, 9.192], [2.062, 2.992, 5.528], [9.553, 6.292, 5.937], [6.739, 4.906, 8.336], [4.602, 10.347, 5.972], [10.162, 10.208, 6.405], [0.714, 2.523, 7.715], [4.682, 3.587, 5.091], [3.867, 2.398, 7.434], [9.809, 8.723, 14.465], [3.291, 3.68, 11.597], [0.279, 1.008, 5.608], [8.908, 2.297, 8.937], [8.57, 8.693, 9.224], [3.622, 2.554, 5.814], [3.251, 8.447, 12.307], [4.806, 1.515, 11.731], [6.965, 8.585, 11.731], [6.201, 0.14, 6.14], [4.479, 6.776, 8.807], [9.544, 9.872, 13.342], [0.446, 1.222, 10.173], [4.22, 1.172, 8.46], [3.215, 1.62, 9.676], [7.399, 4.626, 5.203], [4.439, 8.884, 5.265], [8.222, 4.952, 7.65], [5.248, 6.187, 5.169], [5.64, 1.024, 9.244], [1.017, 6.368, 7.645], [5.783, 4.693, 5.586], [9.318, 7.638, 8.273], [9.658, 5.967, 12.355], [10.323, 4.785, 11.51], [2.327, 1.347, 12.177], [3.333, 2.126, 11.205], [9.365, 0.814, 13.985], [8.778, 4.847, 6.103], [6.04, 9.896, 11.411], [7.301, 9.563, 6.643], [8.658, 9.953, 5.864], [0.878, 3.966, 12.542], [2.023, 9.663, 10.349], [10.303, 7.266, 7.029], [7.404, 1.722, 11.034], [10.142, 0.188, 7.959], [4.367, 7.405, 7.334], [8.112, 2.938, 10.187], [7.586, 9.566, 8.245], [0.325, 8.695, 6.375], [10.347, 1.604, 8.726], [0.586, 2.57, 6.1], [9.142, 3.692, 11.164], [6.732, 8.081, 6.24], [9.734, 9.398, 10.1], [4.164, 7.95, 9.902], [8.799, 9.47, 21.895], [5.299, 6.747, 22.094], [1.8, 8.222, 23.48], [7.086, 5.336, 20.168], [3.541, 1.826, 23.903], [0.046, 0.385, 22.373], [5.292, 4.218, 21.897], [0.046, 5.634, 22.38], [8.694, 0.055, 18.379], [5.302, 8.221, 23.484], [5.142, 9.397, 14.447], [2.913, 5.78, 13.109], [7.047, 0.383, 22.381], [6.982, 2.861, 19.905], [7.045, 1.823, 23.909], [0.239, 2.921, 19.631], [0.049, 9.517, 23.847], [1.797, 6.747, 22.092], [6.903, 0.254, 16.502], [8.791, 4.024, 19.683], [1.796, 1.498, 22.088], [3.497, 8.16, 19.618], [8.793, 2.97, 23.484], [3.619, 1.459, 18.684], [5.414, 8.209, 17.708], [0.072, 8.072, 20.143], [7.005, 1.379, 18.53], [3.506, 0.106, 20.303], [1.794, 2.969, 23.481], [7.052, 9.517, 23.857], [3.561, 5.375, 20.252], [2.647, 3.302, 14.283], [3.549, 7.077, 23.903], [3.632, 0.604, 16.575], [2.458, 3.028, 17.809], [5.313, 4.161, 19.733], [1.925, 9.921, 16.47], [1.786, 9.271, 19.795], [0.046, 1.822, 23.905], [3.547, 5.634, 22.378], [8.798, 6.748, 22.093], [0.042, 6.694, 18.649], [1.945, 4.16, 19.672], [8.796, 1.5, 22.091], [8.742, 9.155, 19.848], [5.247, 0.139, 18.488], [3.551, 9.52, 23.855], [0.05, 7.075, 23.908], [5.26, 2.632, 17.94], [10.357, 1.291, 18.47], [5.304, 9.468, 21.898], [5.297, 1.496, 22.095], [1.378, 8.333, 17.878], [8.8, 8.221, 23.481], [7.046, 5.633, 22.382], [0.061, 5.379, 20.251], [1.698, 5.604, 18.187], [3.546, 0.384, 22.378], [7.037, 4.266, 23.858], [1.803, 9.468, 21.894], [7.013, 8.072, 19.814], [5.293, 2.971, 23.483], [7.059, 0.127, 20.253], [8.985, 5.388, 18.189], [5.279, 9.129, 19.816], [8.788, 4.22, 21.9], [7.051, 7.073, 23.909], [1.794, 4.218, 21.898], [5.18, 9.76, 16.419], [0.039, 4.265, 23.854], [3.542, 4.268, 23.855], [0.091, 0.375, 16.576], [8.26, 9.15, 12.597], [0.287, 10.09, 12.293], [1.992, 0.095, 14.54], [3.611, 2.872, 20.078], [4.184, 7.169, 14.167], [3.502, 6.876, 17.707], [3.866, 3.688, 16.324], [1.848, 0.352, 18.408], [5.23, 5.343, 18.103], [7.106, 6.658, 18.0], [9.021, 8.035, 18.064], [8.722, 2.535, 18.14], [8.401, 7.082, 13.834], [0.881, 1.734, 13.784], [3.264, 8.411, 15.968], [4.031, 5.715, 15.757], [7.635, 7.418, 15.785], [8.72, 9.491, 16.366], [10.492, 0.135, 20.185], [3.705, 10.354, 13.211]]}, "structure_after_r2SCAN": {"cell_angstrom": [10.5, 10.5, 29.0], "elements": "O Si O O Si O O O Si O O O Si Si O O Si O O Si Si Si O O O O O O O Si Si O O Si O Si Si O Si O O O O O O O Si O O Si O Si O Si O Si O O O Si O O O Si O O Si Si O O O O O O Hf O O Hf O Hf O Hf O O Hf O O O O O O Hf O O Hf Hf O O Hf O Hf O O O O O O Hf Hf Hf O Hf O Hf Hf O Hf O O O O Hf O O O Hf Hf O O Hf O O O Hf O O Hf O O O Hf O O O O O O O Sm Sm Sm O O Sm O O Sm Sm O O O Sm O Sm", "tags": "11101001111001111000000001101101110011010000100011111010011010010000101122212222121121212211212111112211211111222112112211221221122212111222122111111111111111111111", "positions_angstrom": [[1.67, 7.188, 10.272], [0.534, 10.206, 10.646], [5.976, 6.18, 8.996], [5.727, 4.44, 7.179], [2.784, 8.276, 10.721], [9.86, 3.636, 5.779], [4.069, 10.345, 7.518], [7.584, 8.022, 10.282], [2.526, 4.24, 12.893], [6.944, 3.876, 9.585], [6.4, 7.378, 12.564], [3.89, 1.062, 5.175], [5.192, 7.603, 5.963], [6.067, 0.929, 10.754], [0.724, 4.893, 9.968], [3.238, 5.682, 8.914], [1.638, 5.993, 9.167], [2.062, 2.992, 5.528], [9.553, 6.292, 5.937], [6.739, 4.906, 8.336], [4.602, 10.347, 5.972], [10.162, 10.208, 6.405], [0.714, 2.523, 7.715], [4.682, 3.587, 5.091], [3.867, 2.398, 7.434], [10.013, 8.533, 14.213], [3.304, 3.676, 11.519], [0.279, 1.008, 5.608], [8.894, 2.281, 8.881], [8.581, 8.701, 9.214], [3.622, 2.554, 5.814], [3.272, 8.491, 12.235], [4.869, 1.579, 11.662], [6.969, 8.578, 11.667], [6.201, 0.14, 6.14], [4.479, 6.776, 8.807], [9.593, 9.751, 13.242], [0.469, 1.256, 10.154], [4.22, 1.172, 8.46], [3.215, 1.562, 9.672], [7.399, 4.626, 5.203], [4.439, 8.884, 5.265], [8.222, 4.952, 7.65], [5.248, 6.187, 5.169], [5.668, 1.061, 9.19], [1.017, 6.368, 7.645], [5.783, 4.693, 5.586], [9.318, 7.638, 8.273], [9.768, 5.951, 12.15], [10.417, 4.704, 11.423], [2.379, 1.326, 12.19], [3.334, 2.11, 11.193], [9.332, 0.555, 14.113], [8.778, 4.847, 6.103], [6.061, 9.905, 11.336], [7.301, 9.563, 6.643], [8.658, 9.953, 5.864], [0.913, 3.916, 12.507], [1.986, 9.634, 10.25], [10.303, 7.266, 7.029], [7.448, 1.707, 11.001], [10.142, 0.188, 7.959], [4.367, 7.405, 7.334], [8.136, 2.929, 10.15], [7.586, 9.566, 8.245], [0.325, 8.695, 6.375], [10.347, 1.604, 8.726], [0.586, 2.57, 6.1], [9.203, 3.635, 11.108], [6.732, 8.081, 6.24], [9.718, 9.436, 10.095], [4.153, 7.96, 9.868], [9.17, 9.505, 21.748], [5.67, 6.782, 21.948], [2.171, 8.256, 23.334], [7.437, 5.352, 20.011], [3.912, 1.86, 23.757], [0.417, 0.42, 22.227], [5.664, 4.253, 21.751], [0.417, 5.669, 22.234], [9.132, 0.11, 18.217], [5.672, 8.255, 23.338], [5.572, 9.443, 14.324], [2.909, 5.759, 13.034], [7.418, 0.418, 22.235], [7.357, 2.877, 19.762], [7.416, 1.858, 23.762], [0.571, 2.95, 19.556], [0.42, 9.551, 23.701], [2.168, 6.782, 21.946], [7.231, 0.332, 16.405], [9.151, 4.037, 19.56], [2.167, 1.532, 21.942], [3.845, 8.204, 19.536], [9.164, 3.005, 23.338], [3.979, 1.472, 18.592], [5.754, 8.256, 17.642], [0.449, 8.096, 20.013], [7.381, 1.396, 18.386], [3.871, 0.141, 20.17], [2.165, 3.004, 23.335], [7.424, 9.552, 23.711], [3.914, 5.411, 20.059], [2.761, 3.278, 14.214], [3.92, 7.112, 23.757], [3.989, 0.647, 16.338], [2.728, 2.986, 17.754], [5.68, 4.146, 19.598], [2.298, 9.923, 16.38], [2.14, 9.291, 19.687], [0.417, 1.857, 23.758], [3.918, 5.669, 22.232], [9.169, 6.782, 21.947], [0.396, 6.705, 18.517], [2.291, 4.182, 19.561], [9.167, 1.535, 21.945], [9.135, 9.198, 19.701], [5.584, 0.16, 18.339], [3.922, 9.554, 23.709], [0.422, 7.109, 23.762], [5.608, 2.624, 17.847], [10.768, 1.382, 18.34], [5.676, 9.502, 21.752], [5.668, 1.531, 21.948], [1.715, 8.356, 17.713], [9.171, 8.256, 23.335], [7.417, 5.667, 22.236], [0.432, 5.412, 20.117], [1.997, 5.564, 18.021], [3.917, 0.418, 22.232], [7.408, 4.3, 23.712], [2.174, 9.503, 21.748], [7.4, 8.125, 19.715], [5.664, 3.006, 23.337], [7.436, 0.159, 20.079], [9.391, 5.374, 18.05], [5.65, 9.166, 19.683], [9.159, 4.254, 21.754], [7.422, 7.108, 23.763], [2.165, 4.253, 21.752], [5.541, 9.764, 16.291], [0.41, 4.3, 23.708], [3.913, 4.303, 23.709], [0.552, 0.676, 16.341], [8.273, 9.106, 12.519], [0.287, 10.192, 12.24], [2.123, -0.134, 14.425], [3.973, 2.887, 19.97], [4.374, 7.149, 13.991], [3.852, 6.847, 17.636], [4.167, 3.639, 16.194], [2.224, 0.344, 18.271], [5.557, 5.263, 17.919], [7.453, 6.664, 17.894], [9.403, 8.057, 17.936], [9.097, 2.575, 17.995], [8.473, 6.959, 13.714], [0.915, 1.621, 14.017], [3.67, 8.475, 15.855], [4.353, 5.697, 15.587], [7.811, 7.525, 15.703], [9.06, 9.572, 16.168], [10.882, 0.175, 20.04], [3.948, 10.39, 13.209]]}, "notes_on_the_results": {"known_limit": "Where our DFT code holds a lanthanide's 4f shell in the core, it uses pslibrary's PAW files with an added f projector. That projector was set by agreement with VASP, so a repeat in VASP isn't wholly independent. "}, "run_times": ["melt and quench of 2 cells with the learned potential PET-MAD, 64 runs (164 atoms): 2,172 to 5,386 s each on 4 vCPUs (AMD EPYC, Intel Xeon).", "r²SCAN relaxation in our DFT code, 128 runs (164 atoms): 154 to 1,190 s each on 16 vCPUs (AMD EPYC, Intel Xeon).", "HSE06 single point in our DFT code, 4 runs (164 atoms): 457 to 624 s each on 16 vCPUs (AMD EPYC)."]}